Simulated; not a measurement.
{"formula": "La4CuIn", "space_group": "C2/c", "property": "Bader charges", "method": {"name": "r²SCAN, with Bader's analysis of the density", "program": "our DFT code", "known_error": "In our tests on over 100 crystals, our DFT code's and VASP's mean charges of an element differed by 0.01 e in the median, and by about 0.3 e at most, in perchlorates, where our DFT code's match a calculation with all the electrons."}, "notes": ["Sites are numbered by element in the order of the structure's list, and are given only where an element's atoms differ by 0.05 e or more.", "A Bader charge is not an oxidation state: in a salt it's usually smaller, and in an alloy it also counts how the atoms share the space.", "Our own script averages the atoms' charges, and gives any maximum of the density on a bond between two like atoms of a non-metal or metalloid to those atoms.", "Electrons between the atoms, as in an electride, count as an atom's unless the density has a maximum there."], "structure": {"cell": {"a": 9.018, "b": 14.723, "c": 6.085, "beta": 113.88}, "sites": [["La", "8f", 0.1168, 0.1944, 0.076], ["La", "8f", 0.2202, 0.4219, 0.3571], ["Cu", "4e", 0, 0.995, 0.25], ["In", "4e", 0, 0.6134, 0.25]], "relaxed_in": "r²SCAN", "starting_structure": "a calculated one from the Alexandria database"}, "values": {"mean_charges_e": {"La": 0.71, "Cu": -1.2, "In": -1.64}, "charges_of_unlike_sites_e": {"La1": 0.54, "La2": 0.88}, "mean_basin_volumes_Å3": {"La": 30.4, "Cu": 24.4, "In": 38.6}}, "ground_state": {"method": "r²SCAN", "program": "our DFT code", "energy_above_hull_meV_per_atom": 75, "magnetic_order": "none"}, "run_times": {"this_property": ["Our DFT code, r²SCAN single point with Bader charges (12 atoms, 288 k-points): 43 s on 16 vCPUs (Intel Xeon)."]}}